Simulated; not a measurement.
{"formula": "V3(P2O7)2", "space_group": "P2_1/c", "property": "plasma frequency and Fermi velocity", "method": {"name": "r²SCAN+U (U = 1 eV on V)", "program": "The DFT code and BoltzTraP2 26.3.1", "known_error": "In our tests on 28 metals, its plasma frequencies missed the measured ones by 13% in the median and were mostly too high, most of all in the magnets Fe and FeSn, at 1.7 and 2.6 times the measured."}, "notes": ["BoltzTraP2 interpolated the bands from 562 irreducible k-points. The sums over the Fermi surface are at 300 K, without spin–orbit coupling. The plasma frequency is Drude's, unscreened. All electrons are taken to have one mean free path λ, which isn't calculated. Correlations that make electrons heavier are left out.", "These figures depend on the U, and this method can leave a real Mott insulator metallic.", "These are the figures of the magnetic order that is given, and can change much with that order.", "The remaining notes are on the crystal's structure and ground state.", "r²SCAN+U can choose the wrong magnetic order, or give one to a crystal that really has none."], "caution": "Some of these results are doubtful; see the notes after them.", "structure": {"cell": {"a": 7.228, "b": 7.833, "c": 9.396, "beta": 110.88}, "sites": [["V", "2a", 0, 0, 0], ["V", "4e", 0.1888, 0.1289, 0.5279], ["P", "4e", 0.1203, 0.7119, 0.8049], ["P", "4e", 0.402, 0.0521, 0.2949], ["O", "4e", -0.0025, 0.7143, 0.6334], ["O", "4e", 0.0382, 0.5807, 0.8915], ["O", "4e", 0.1475, 0.6187, 0.3809], ["O", "4e", 0.2695, 0.1219, 0.1383], ["O", "4e", 0.3243, 0.6384, 0.8067], ["O", "4e", 0.3706, 0.1574, 0.4196], ["O", "4e", 0.3833, 0.5231, 0.1823]], "relaxed_in": "r²SCAN+U (U = 1 eV on V)", "starting_structure": "a calculated one from the Materials Project"}, "values": {"plasma_frequency_eV": 0.22, "rms_fermi_velocity_1e5_m_per_s": 0.19, "resistivity_times_mean_free_path_1e-16_ohm_m2": 216, "lowest_plasma_frequency_eV": 0.07, "highest_plasma_frequency_eV": 0.33, "resistivity_times_mean_free_path_along_best_axis_1e-16_ohm_m2": 103, "resistivity_times_mean_free_path_along_worst_axis_1e-16_ohm_m2": null}, "ground_state": {"method": "r²SCAN+U", "program": "dft", "energy_above_hull_meV_per_atom": 27, "magnetic_order": "antiferromagnetic", "kind_of_order_is_decided_in_this_method": false}, "notes_on_the_results": {"notes": ["The plasma frequency is 0.33 eV at 20° from the normal to the ab plane, 0.18 at 20° from a and 0.07 along b, with a root mean square of 0.22. On their own k-mesh, these sums have 0.61 states per eV and atom at the Fermi level.", "The resistivity times λ is 103 × 10⁻¹⁶ Ω m² at 18° from the normal to the ab plane, 309 at 18° from a and 1000 along b, with a harmonic mean of 216. A product of over 999 isn't given as a value, since it is only rough, and the k-mesh's noise can make it far too low.", "A plasma frequency under 0.2 eV may be mostly the k-mesh's noise.", "The remaining notes are on the crystal's structure and ground state.", "The magnetic order is undecided, since the lowest states are too close to rank with confidence.", "The ground state's Fermi level lies less than 0.1 eV above a gap of about 0.6 eV, with 2 electrons between them for every 42 atoms, and about 0.2 eV below a gap of about 1.9 eV, with 4 holes between them for every 42 atoms.", "The crystal comes out as a metal with its U, which suits insulators: a U favours moments, and an order of charges or orbitals that would open a gap can be missed."]}, "run_times": {"this_property": ["r²SCAN+U single point with band energies, 5 runs (42 atoms, 192 k-points, spin-polarised): from 3.0 min (bands at 76 k-points) to 6.6 min (bands at 320 k-points) on 16 vCPUs, summing to 24 min.", "BoltzTraP2, band interpolation and Boltzmann transport, 3 runs (42 atoms, 6 bands): from 3 s (76 irreducible k-points) to 3 s (562 irreducible k-points) on 4 vCPUs (AMD EPYC), summing to 9 s.", "Together these used 6.3 vCPU-hours."]}}